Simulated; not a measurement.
{"formula": "Fe8Sn", "space_group": "I4/mmm", "property": "Mössbauer parameters", "of": {"nucleus": "119Sn"}, "method": {"name": "r²SCAN", "program": "dft", "known_error": "In our tests its isomer shifts missed 27 measured ones by 0.12 mm/s on average, and its splittings were typically a quarter off, and too large for tin(II)."}, "notes": ["The parameters are for atoms at rest. Velocities are for the γ ray of 23.87 keV. The splitting has the sign of eQVzz, for the excited level's tabulated quadrupole moment Q of −132 mb (Stone, IAEA, INDC(NDS)-0833, 2021).", "The hyperfine field rests on the calculated magnetic order, leaves out its orbital and dipolar parts, and isn't given as a value. At Sb in Pd₂MnSb it was 15% too large (Phys. Rev. C 13, OSTI 7362589).", "The isomer shift is against CaSnO₃ or SnO₂, from the density at the nucleus by a straight line that is fitted to the measured shifts of 27 sites. How well it ranks similar crystals hasn't been tested.", "Spin–orbit coupling is left out, which can move the gradients at and beside Sn. In our tests it moved some heavy elements' by next to nothing, and Bi's in Bi₂Se₃ by over half.", "The gradients are those of the magnetic state, whose order, uneven filling of the orbitals or slight distortion can give a site a gradient or an asymmetry that the structure's symmetry forbids.", "The remaining notes are on the crystal's structure and ground state.", "r²SCAN puts the magnetic metals Cr, Fe and Co too low in energy beside many of their compounds, so one that has been made can seem unstable, most of all where that element is among its competing phases. r²SCAN puts grey tin, the reference for Sn, about 0.1 eV per atom too far below white tin, the metal (against the real difference in Mehl et al., arXiv:2010.07168). So a metal's formation energy can be about 0.1 eV too high for each Sn atom, as our fit to measured intermetallics also finds, with a wide scatter. That changes its energy above the hull only where elemental Sn is a competing phase.", "r²SCAN can give a metal moments that are too large, or that the real one lacks, and can choose the wrong order."], "caution": "Some of these results are doubtful; see the notes after them.", "values": {"sites": {"Sn": {"isomer_shift_mm_per_s": 1.46, "quadrupole_splitting_mm_per_s": 0.01, "contact_hyperfine_field_T": null}}}, "structure": {"cell": {"a": 7.545, "c": 4.09}, "sites": [["Fe", "8h", 0.3298, 0.3298, 0], ["Fe", "8i", 0.3426, 0, 0], ["Sn", "2a", 0, 0, 0]], "relaxed_in": "r²SCAN", "starting_structure": "a calculated one from the Alexandria database"}, "ground_state": {"method": "r²SCAN", "program": "dft", "energy_above_hull_meV_per_atom": 125, "magnetic_order": "ferromagnetic"}, "notes_on_the_results": {"notes": ["At Sn, a coarser mesh of k-points changes the quadrupole splitting by 0.01 mm/s.", "So its gradient, in 10²¹ V/m², isn't given as a value: Vzz = −0.089 along c and η = 0.", "At Sn the calculation gives a contact hyperfine field of +11.6 T, counted as positive along the crystal's net spin moment.", "By Löwdin's projections, Sn's valence shell holds 1.47 s and 3.48 p electrons, of which the p orbital along the axis of Vzz holds 1.18 electrons, and the two across it 1.15 each on average. These counts move charge from anions to cations, so they compare only between sites with like neighbours, and to about 0.03 electron. In our tests an imbalance of under 0.2 electron followed the gradient poorly. In a few test crystals an s electron was worth about +3.6 mm/s of shift, and a p electron −0.4."]}, "run_times": {"this_property": ["r²SCAN single point with electric field gradients, 2 runs (9 atoms, spin-polarised): 51 s (2,048 k-points) and 92 s (4,000 k-points) on 16 vCPUs (AMD EPYC).", "r²SCAN single point (9 atoms, 768 k-points, spin-polarised): 94 s on 4 vCPUs (AMD EPYC).", "Together these used 44 vCPU-minutes."]}}